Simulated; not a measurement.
{"formula": "Ti2V4Al3", "space_group": "C2/m", "property": "electric field gradients and quadrupole couplings", "method": {"name": "r²SCAN", "program": "dft", "known_error": "In our tests on 74 crystals, none a known magnet or with a U, 83 quadrupole couplings lay typically 10% from the measured ones, but small ones can be far off, and in four salts with nearly degenerate d orbitals Fe's Mössbauer splittings were mostly 1.6 to 3 times too large."}, "notes": ["The gradients are for atoms at rest. Vzz is the tensor's principal value of largest size. A coupling is the size of eQVzz/h, for the isotope's tabulated quadrupole moment Q (Stone, IAEA, INDC(NDS)-0833, 2021). A site's number counts its element's sites in the structure's order.", "The gradients are those of the magnetic state, whose order, uneven filling of the orbitals or slight distortion can give a site a gradient or an asymmetry that the structure's symmetry forbids. Where it makes a site's atoms differ, the largest is given. An NQR line leaves out the hyperfine field of that order, which would split it.", "The remaining notes are on the crystal's structure and ground state.", "r²SCAN can give a metal moments that are too large, or that the real one lacks, and can choose the wrong order.", "r²SCAN's large moments on V made several metals' volumes over 5% too large in our tests."], "caution": "Some of these results are doubtful; see the notes after them.", "values": {"sites": {"Ti": {"Vzz_1e21_V_per_m2": -2.95, "asymmetry": 0.13, "isotope": "49Ti", "quadrupole_coupling_size_MHz": 17.6, "highest_NQR_line_MHz": 3.77}, "V1": {"Vzz_1e21_V_per_m2": 2.68, "asymmetry": 0.01, "isotope": "51V", "quadrupole_coupling_size_MHz": 3.37, "highest_NQR_line_MHz": 0.723}, "V2": {"Vzz_1e21_V_per_m2": -2.93, "asymmetry": 0.59, "isotope": "51V", "quadrupole_coupling_size_MHz": 3.69, "highest_NQR_line_MHz": 0.761}, "Al1": {"Vzz_1e21_V_per_m2": -1.24, "asymmetry": 0.98, "isotope": "27Al", "quadrupole_coupling_size_MHz": 4.4, "highest_NQR_line_MHz": 1.17}, "Al2": {"Vzz_1e21_V_per_m2": 1.21, "asymmetry": 0.32, "Vzz_axis": "along its bonds to Al and V", "isotope": "27Al", "quadrupole_coupling_size_MHz": 4.29, "highest_NQR_line_MHz": 1.26}}}, "structure": {"cell": {"a": 9.295, "b": 4.348, "c": 8.067, "beta": 122.84}, "sites": [["Ti", "4i", 0.3254, 0, 0.7771], ["V", "4i", -0.0002, 0, 0.6622], ["V", "4i", 0.3417, 0, 0.1148], ["Al", "2a", 0, 0, 0], ["Al", "4i", 0.3428, 0, 0.4501]], "relaxed_in": "r²SCAN", "starting_structure": "a calculated one from the Alexandria database"}, "ground_state": {"method": "r²SCAN", "program": "dft", "energy_above_hull_meV_per_atom": 90, "magnetic_order": "antiferromagnetic"}, "notes_on_the_results": {"notes": ["By Löwdin's projections, Al1's p orbital along the axis of Vzz holds 0.98 electrons, and the two across it 0.89 each on average; Al2's p orbital along the axis of Vzz holds 0.80 electrons, and the two across it 0.92 each on average. These counts move charge from anions to cations, so they compare only between sites with like neighbours, and to about 0.03 electron. In our tests an imbalance of under 0.2 electron followed the gradient poorly.", "At Ti, V1 and V2, a coarser mesh of k-points may change the gradient by up to a quarter, or by 0.04 × 10²¹ V/m² where it is small.", "Where the asymmetry is near 1, Vzz's sign and axis say little.", "The remaining notes are on the crystal's structure and ground state.", "The crystal's relaxation moved far from the starting structure."]}, "run_times": {"this_property": ["r²SCAN single point with electric field gradients, 2 runs (18 atoms, spin-polarised): 35 s (324 k-points) and 96 s (750 k-points) on 16 vCPUs (Intel Xeon).", "r²SCAN single point (18 atoms, 324 k-points, spin-polarised): 68 s on 16 vCPUs (Intel Xeon).", "Together these used 53 vCPU-minutes."]}}